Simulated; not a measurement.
{"formula": "Ga3AlO6", "space_group": "P-1", "property": "point defect", "of": {"defect": "Ga on Al's site"}, "method": {"name": "r²SCAN supercell at one k-point, searched from several starting structures in PBEsol, corrected for its size, and set against HSE06's band edges", "program": "VASP 6.6.1, with our DFT code for the band edges and the permittivity, and pydefect 0.10.1 for the correction", "known_error": "This sort of defect wasn't checked systematically, but donors' levels deeper than 0.1 eV were 0.4 eV from measured ones on average, and anion vacancies' 0.6 eV; formation energies were 0.5 eV off for Schottky and Frenkel pairs, nearly all in halides, and a like calculation of neutral oxygen vacancies was 0.8 eV off."}, "notes": ["Charges from +2 to −2 were calculated, in a supercell of 100 atoms whose images lie 10.4 Å apart. There, at one mean-value k-point, away from Γ, VASP relaxed 14 defect structures with PBEsol, and then, with r²SCAN, the best at each charge that the defect held. A relaxation stops, often at its first step in the second functional, once it is predicted to gain under 4 meV more in the first or 8 meV in the second, and that gain is counted. One that runs out of steps may have up to 50 meV left. The size correction (after Kumagai and Oba) uses a static permittivity of 9.2 to 11.9 by axis.", "O₂ is taken as no richer than at 1000 K and 1 bar, and all else is at 0 K.", "An electron that might trap itself beside it wasn't sought. Only the nearest neighbours are listed, so longer bonds may be left out. HSE06 often makes so wide a gap too narrow, by a few tenths of an eV or, in the widest, by over 2 eV, so levels may lie further from one edge or both than is given, and one just inside the true gap may be missed. The edges' error also passes into the formation energies of charged states, and of those with a shallow or localised carrier.", "The remaining notes are on the crystal's structure and ground state.", "The gap in r²SCAN is typically 20 to 30% too narrow, by our tests."], "caution": "Some of these results are doubtful; see the notes after them.", "values": {"host_band_gap_eV": 4.63, "stable_charges": [0], "transition_levels": [], "formation_energy_with_fermi_level_at_valence_band_top_eV": {"0": 0.12}, "formation_energy_with_fermi_level_in_mid_gap_eV": 0.12, "growth_for_these_energies": {"favours_the_defect": "most", "chemical_potentials_from_elements_at_0_K_eV": {"Ga": -0.18, "Al": -3.23}, "in_equilibrium_with": ["solid Ga₂O₃ from the Materials Project"]}}, "structure": {"cell": {"a": 6.001, "b": 6.244, "c": 6.498, "alpha": 71.31, "beta": 62.51, "gamma": 76.06}, "sites": [["Ga", "2i", 0.0764, 0.3186, 0.1892], ["Ga", "2i", 0.1054, 0.1787, 0.7049], ["Ga", "2i", 0.401, 0.8149, 0.2957], ["Al", "2i", 0.4206, 0.6808, 0.8207], ["O", "2i", 0.0618, 0.6551, 0.0613], ["O", "2i", 0.1294, 0.9929, 0.248], ["O", "2i", 0.2335, 0.3286, 0.3884], ["O", "2i", 0.2851, 0.6709, 0.6145], ["O", "2i", 0.3706, 0.998, 0.7633], ["O", "2i", 0.4497, 0.352, 0.9365]], "relaxed_in": "r²SCAN", "starting_structure": "an ordered model of a disordered alloy, made by putting other elements into a structure from the Materials Project or the Crystallography Open Database and relaxing it with the learned potential PET-OMat"}, "ground_state": {"method": "r²SCAN", "program": "our DFT code", "energy_above_hull_meV_per_atom": 3, "magnetic_order": "none"}, "notes_on_the_results": {"notes": ["Aligned by the mean electrostatic potential, HSE06's valence-band top lies 0.87 eV below r²SCAN's, and its conduction-band bottom 0.30 eV above r²SCAN's, whose gap is 3.46 eV with the supercell's settings. Unless it is said below, a deep level stays put while those edges move, so its depth changes by that edge's shift.", "At a charge of 0, it has 6 O at 1.93 to 2.07 Å, where Al had 6 O at 1.87 to 2.00 Å. At a charge of +1 the defect has the localised hole. It is shared by two O, which close from 2.79 to 2.39 Å and hold 50% and 34% of its orbital.", "These energies put the crystal 3 meV per atom above its competing phases of other formulas, which is within the functional's error, so it is taken as level with them, which narrows the chemical potentials' range or fixes them.", "The following capture's numbers are only for information, and aren't settled, since the energy of one of its two charges isn't. At a charge of +1 the defect can capture an electron from the conduction-band bottom, which frees 3.96 eV. The atoms then move, by 1.9 amu^½ Å in mass-weighted distance, and give 1.20 eV to phonons, so the emission peaks at 2.76 eV. Of that relaxation, 0.33 eV is the correction for the cell's size, mostly for the ions' polarisation beyond it. The motion and its forces are only those within the cell. By the forces that set off that motion, the phonons' mean energy is 61 meV, and so the Huang–Rhys factor is 20. That makes the band 0.64 eV wide at half its height in the cold, and 0.70 eV at 300 K. The two states' parabolas cross 1.6 eV up, which is the classical barrier to capture without light. Any error in HSE06's gap passes into these energies.", "A hole traps itself beside it by 0.67 eV, and in the perfect crystal by 0.68 eV, so the defect hardly binds it, and the energy and levels at a charge of +1 aren't counted.", "These numbers aren't settled, and are only for information. With the Fermi level at the valence-band top, the formation energy came out at 1.31 eV at a charge of +2 and −0.55 eV at +1. A localised carrier's energy is from an orbital of the distorted cell without it, and moves with its band edge from r²SCAN to HSE06. Counted from the valence-band top, the runs put the level (+1/0) at 0.67 eV."]}, "run_times": {"this_property": ["Our DFT code, r²SCAN single point (20 atoms, 48 k-points): 13 s on 4 vCPUs (AMD EPYC).", "Our DFT code, HSE06 single point with band energies (20 atoms, 3×3×3 k-mesh, bands at 2 k-points): 47 s on 16 vCPUs (AMD EPYC).", "Our DFT code, r²SCAN single point with band energies (20 atoms, 100 k-points, bands at 4 k-points): 10 s on 16 vCPUs (AMD EPYC).", "Our DFT code, r²SCAN DFPT Γ-point phonons, permittivity and Born charges with their ground state (20 atoms, 48 k-points, further k-points of its own for the field's response): 53 s on 16 vCPUs (AMD EPYC).", "pydefect, finite-size charge corrections, 21 runs: 2 to 6 s each on 4 vCPUs (Intel Xeon), summing to 66 s.", "Its runs, timed or not, include those on the perfect crystal, and any on an element, but not those behind its hull of competing phases."]}}